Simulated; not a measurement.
{"formula": "La3Ni2Cu3", "space_group": "Cmcm", "property": "orbital make-up of the electronic states", "method": {"name": "r²SCAN, with Löwdin's projections of the states", "program": "our DFT code", "known_error": "In our tests on 61 crystals, our DFT code and VASP agreed within 0.05 eV on a centre and 1 point on a share nine times in ten, but another choice of orbitals often changes a share by 10 to 60% of itself, and typically moves a centre by 0.1 eV, or by 0.3 for an early metal's d and 0.7 for a metal's p."}, "notes": ["Our DFT code projects the states on free atoms' orbitals, made orthogonal by Löwdin's method, and our own script averages over energy, so counts and shares are approximate.", "A shell's centre is the mean energy of the middle 80% of its filled states, over all its element's atoms, and its marks are the means around their 10% and 90% points. Its count includes its share of the bonds, so a formally empty shell has one too.", "Energies are from the Fermi level, and states are counted down to −12 eV, or −17 for La 5d. A shell may have gaps between its marks, so its centre is a mean and needn't be a level. Weight in a distant band can pull a mark far out, and the centre too.", "Densities of states are of both spins, and are converged to about 5%, except beside narrow peaks and in dips. Those at the Fermi level are averaged over about 0.1 eV, so beside a steep edge they take in its tail.", "The rest of the states lies in shells that aren't named, such as most elements' outer s, or in no orbital, as between the atoms. Most metals' empty p shells aren't projected on, so their neighbours' counts and shares take in part of that weight.", "The d shell of La is wide enough to take in part of the neighbours' states, so its weight in the filled states and at the Fermi level can be too high.", "The f shell of La is empty in the free atom, so its count is mixed in from other states, and its weight in the filled states and at the Fermi level depends much on the projection."], "structure": {"cell": {"a": 4.041, "b": 10.656, "c": 15.728}, "sites": [["La", "4c", 0, 0.0971, 0.25], ["La", "8f", 0, 0.3669, 0.0894], ["Ni", "8f", 0, 0.3289, 0.6184], ["Cu", "4c", 0, 0.8026, 0.25], ["Cu", "8f", 0, 0.084, 0.0539]], "relaxed_in": "r²SCAN", "starting_structure": "a calculated one from the Alexandria database"}, "values": {"filled_shells": {"La 5d": {"electrons_per_atom": 2.3, "centre_eV": -2.17, "lower_mark_eV": -4.3, "upper_mark_eV": -0.3}, "La 4f": {"electrons_per_atom": 0.2, "centre_eV": -1.81, "lower_mark_eV": -3.6, "upper_mark_eV": -0.3}, "Ni 3d": {"electrons_per_atom": 8.9, "centre_eV": -1.67, "lower_mark_eV": -2.9, "upper_mark_eV": -1.0}, "Cu 3d": {"electrons_per_atom": 9.7, "centre_eV": -3.23, "lower_mark_eV": -3.8, "upper_mark_eV": -2.3}}, "states_at_the_fermi_level_per_eV_per_atom": 0.67, "mean_states_per_eV_per_atom_in_ranges_from_the_fermi_level": {"−1.5 to 0 eV": 0.95, "−0.3 to 0 eV": 0.62, "0 to 0.3 eV": 0.66, "0 to 1.5 eV": 0.96}, "shares_at_the_fermi_level_percent": {"La 5d": 54, "Ni 3d": 13, "Cu 3d": 5, "La 4f": 5, "the rest": 23}, "states_at_the_fermi_level_per_eV_per_atom_of_its_element": {"La 5d": 0.96, "La 4f": 0.084, "Ni 3d": 0.36, "Cu 3d": 0.084}}, "ground_state": {"method": "r²SCAN", "program": "our DFT code", "energy_above_hull_meV_per_atom": 7, "magnetic_order": "none"}, "notes_on_the_results": {"notes": ["Within 1.5 eV of the Fermi level the density of states, per eV and atom and averaged over about 0.1 eV, is highest (3.25) at the lower end of that range. Within 1.5 eV of the Fermi level it is lowest (0.52) at −0.60 eV."]}, "run_times": {"this_property": ["Our DFT code, r²SCAN single point with density of states (16 atoms, 243 k-points, 1,445-point k-mesh for the density of states): 2.7 min on 16 vCPUs (Intel Xeon)."]}}